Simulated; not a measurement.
{"formula": "RhPd15Cu4", "space_group": "P4/mmm", "property": "relaxed structure and formation energy", "method": {"name": "r²SCAN", "program": "dft", "known_error": "On alloys and other crystals with few anions or none in our tests, it missed measured formation enthalpies by 0.05 eV per atom and volumes by 1.5% on average. Its competing phases and elements may have used any of our builds. Put on one zero, their energies agreed within 0.13 meV per atom in nine of ten, but about one magnetic run in fifty ended in another state."}, "notes": ["A learned potential took the relaxation's first steps, and DFT finished it. No distortion of lower symmetry was looked for, except any that an order of spins or orbitals brings, so the crystal may be unstable against one.", "The hull is built from a list of measured and predicted phases of these elements, in the same method. Most of those were relaxed by a learned potential and then loosely by DFT, which in a few left the potential's cell as it was.", "In our tests the cohesive energies of 22 transition metals missed by 0.4 eV per atom on average, and a compound carries its elements' errors in proportion.", "The states at the Fermi level are averaged over about 0.1 eV.", "A label such as Pd1 counts that element's sites, in the structure's order.", "The formation energy is relative to fcc Rh, fcc Pd (ferromagnetic in r²SCAN, unlike the real metal; the moments lower that metal by about 10 meV per Pd atom) and fcc Cu.", "Our list of phases has no other structure of this formula, so none was compared.", "The calculation leaves out spin–orbit coupling, which is strong on Rh, and can change or remove the moments, and with them the order and any gap.", "r²SCAN can give a metal moments that are too large, or that the real one lacks, and can choose the wrong order."], "caution": "Some of these results are doubtful; see the notes after them.", "structure": {"cell": {"a": 3.855, "c": 19.204}, "sites": [["Rh", "1a", 0, 0, 0], ["Pd", "1c", 0.5, 0.5, 0], ["Pd", "2e", 0, 0.5, 0.5], ["Pd", "2h", 0.5, 0.5, 0.2021], ["Pd", "2h", 0.5, 0.5, 0.4009], ["Pd", "4i", 0, 0.5, 0.1024], ["Pd", "4i", 0, 0.5, 0.3016], ["Cu", "2g", 0, 0, 0.2025], ["Cu", "2g", 0, 0, 0.4007]], "relaxed_in": "r²SCAN", "before_relaxation": {"source": "a calculated one from the Alexandria database", "space_group": "P4/mmm", "cell": {"a": 3.892, "c": 19.499}, "sites": [["Rh", "1a", 0, 0, 0], ["Pd", "1c", 0.5, 0.5, 0], ["Pd", "2e", 0, 0.5, 0.5], ["Pd", "2h", 0.5, 0.5, 0.2021], ["Pd", "2h", 0.5, 0.5, 0.4008], ["Pd", "4i", 0, 0.5, 0.1023], ["Pd", "4i", 0, 0.5, 0.3015], ["Cu", "2g", 0, 0, 0.2023], ["Cu", "2g", 0, 0, 0.4006]]}}, "values": {"formation_energy_eV_per_atom": -0.032, "energy_above_hull_meV_per_atom": 17, "cohesive_energy_eV_per_atom": 4.16, "band_gap_eV": 0.0, "states_at_fermi_level_per_eV_per_atom": 1.06, "unenhanced_sommerfeld_coefficient_mJ_per_K2_per_mol_of_atoms": 2.5, "density_g_per_cm3": 11.37, "volume_Å3_per_atom": 14.27, "magnetic_order": "ferromagnetic", "kind_of_order_is_decided_in_this_method": false, "net_moment_μB_per_formula_unit": 4.29, "dimensions_of_bonding": 3, "is_polar": false, "nearest_neighbours_Å": {"Pd–Cu": 2.71, "Pd–Pd": 2.71, "Rh–Pd": 2.73}, "neighbours": {"Rh": "12 Pd (4 at 2.73 and 8 at 2.75 Å) [cuboctahedron]", "Pd1": "4 Rh at 2.73 Å and 8 Pd at 2.75 Å [cuboctahedron]", "Pd2, Pd3, Pd4 and Pd6": "8 Pd at 2.71 to 2.73 Å and 4 Cu at 2.71 to 2.73 Å [cuboctahedron]", "Pd5": "8 Pd (2 at 2.72, 4 at 2.73 and 2 at 2.75 Å), 2 Cu at 2.72 Å and 2 Rh at 2.75 Å [cuboctahedron]", "Cu1 and Cu2": "12 Pd at 2.71 to 2.73 Å [cuboctahedron]"}, "shortest_distances_of_other_pairs_Å": {"Cu–Cu": 3.81, "Rh–Rh": 3.85, "Rh–Cu": 3.89}, "lowest_mixture_of_other_formulas": [{"formula": "Pd", "share_of_atoms": 0.55}, {"formula": "PdCu", "space_group": "Pm-3m", "share_of_atoms": 0.4, "formation_energy_eV_per_atom": -0.124, "structure_is_from": "the Materials Project"}, {"formula": "Rh", "share_of_atoms": 0.05}], "energy_above_that_mixture_meV_per_atom": 17}, "notes_on_the_results": {"notes": ["The magnetic order is undecided, since the lowest states are too close to rank with confidence."]}, "run_times": {"relaxation_and_ground_state": ["The learned potential PET-MAD, first guess at the structure, which DFT may not use (20 atoms): 12 s on 4 vCPUs (AMD EPYC).", "r²SCAN single point, 2 runs (20 atoms): 38 s (162 k-points, light settings) and 39 s (36 k-points, spin-polarised) on 4 vCPUs (Intel Xeon).", "r²SCAN single point, 14 runs (spin-polarised): from 18 s (20 atoms, 196 k-points, light settings) to 4.0 min (40 atoms, 392 k-points) on 16 vCPUs (Intel Xeon), summing to 17 min.", "r²SCAN relaxation (20 atoms, 128 k-points, spin-polarised, 4 steps): 42 s on 16 vCPUs (Intel Xeon).", "r²SCAN single point (40 atoms, 196 k-points, spin-polarised): 12 min on 32 vCPUs (AMD EPYC).", "r²SCAN relaxation (40 atoms, 196 k-points, spin-polarised, 5 steps): 76 min on 32 vCPUs (AMD EPYC).", "r²SCAN single point with band energies (20 atoms, 784 k-points, bands at 111 k-points, spin-polarised): 81 s on 16 vCPUs (Intel Xeon).", "Together these used 52 vCPU-hours."]}}